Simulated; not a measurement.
{"formula": "InVO4", "space_group": "Cmcm", "property": "the band gap in LAK, TASK, mTASK or HLE17, semilocal stand-ins for a hybrid", "method": {"name": "a meta-GGA made for gaps, starting from the crystal as relaxed in r²SCAN", "program": "VASP 6.6.1", "settings": {"functional": "TASK"}, "run_in": "TASK", "in_general": "Each meta-GGA is self-consistent on the ground state's structure and magnetic order, without spin–orbit coupling. In our tests against measured gaps, mean errors for s–p semiconductors and wide-gap insulators were: TASK +0.1 and −0.5 eV, mTASK +0.4 and +0.5, LAK −0.2 and −2.4, HLE17 −0.3 and −1.7, and r²SCAN −0.6 and −2.5. All were low for oxides with empty d shells, and TASK averaged −0.7 in oxides and fluorides. VASP gives the levels, and our own scripts find the band edges. Any check in GPAW calls Libxc through a wrapper of our own for LAK and HLE17, and makes some of its PAW files afresh."}, "structure": {"cell": {"a": 5.745, "b": 8.523, "c": 6.645}, "sites": [["In", "4a", 0, 0, 0], ["V", "4c", 0, 0.3599, 0.25], ["O", "8f", 0, 0.248, 0.0458], ["O", "8g", 0.2431, 0.9752, 0.25]], "relaxed_in": "r²SCAN", "starting_structure": "a measured one from the Crystallography Open Database"}, "values": {"band_gap_in_TASK_in_eV": 4.07, "excess_of_the_least_direct_gap_over_the_band_gap_in_TASK_in_eV": 0}, "notes_on_the_results": {"notes": ["Band gap in TASK, by VASP, on the structure that r²SCAN gave: 4.07 eV, direct, at the zone-boundary point k = (0, 1, 0). Here k is in the reciprocal axes of the conventional cell.", "Band gap in r²SCAN itself, by our DFT code in the ground state: 3.60 eV, direct, at the zone-boundary point k = (0, 1, 0)."]}, "run_times": {"this_calculation": ["VASP, TASK ground state and band-edge search (12 atoms, 60 k-points): 4.0 min on 16 vCPUs (Intel Xeon)."]}}